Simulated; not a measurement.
{"defect": "Si in place of Mo", "place": "in the electrode's outer plane at interface 1", "stack": "amorphous SiO₂ between Mo(110) electrodes with 1.8 more O per nm²", "series": ["The electrode's outermost Mo site at interface 1, in a stack of amorphous SiO₂ between Mo(110) electrodes with 1.8 more O per nm², by what takes it", "Si in place of Mo, in a stack of amorphous SiO₂ between Mo(110) electrodes with 1.8 more O per nm², by its depth"], "model": "The clean cell has 210 atoms and an area of 112 Å², with sides of 10.3 and 10.9 Å. It repeats the electrode and the oxide with no vacuum, so it's a shorted capacitor with two interfaces, whose outer planes of metal are 19.5 Å apart. The electrode is 5 atomic planes of bcc Mo(110). It has r²SCAN's lattice. The oxide has 2 O atoms beyond its formula for each interface. The learned potential PET-MAD melted the oxide and cooled it over 19 ps to its bulk's density, with springs that kept the electrode whole, the silica fully bonded and the layers from mixing. r²SCAN took the lowest of 2 such stacks, tried 14 local disturbances on it (none of the last round lowered it by over 0.06 eV), and relaxed its atoms and period. It is one model, and a real interface has many structures. A barrier comes from a straight line through the oxide's inner potentials, extended towards the metal, though in a glass they can bend. ", "method": "Plane-wave PAW DFT, with waves that fade out about a cutoff of 510 eV and end at 561, a shifted 2×2×1 k-mesh and 0.2 eV of Gaussian smearing, extrapolated to none. The meta-GGA r²SCAN relaxed all the atoms. The screened hybrid HSE06, the meta-GGA LAK and the GGA PBEsol are single points on its structures. Each functional's last run had a search for lower electronic states, and a free spin unless a note says otherwise. A hybrid gives the oxide the widest gap of these, and is the least suited to the metal. The learned potential PET-MAD relaxed 11 starts at this site. r²SCAN relaxed 3 of the resulting forms. Before r²SCAN's lowest form was chosen, another learned potential relaxed 64 distortions of the best so far, and r²SCAN relaxed 3 of the new forms that it gave. The lattice is the clean stack's. Every formation energy includes r²SCAN's step to a 4×4×1 mesh, which is −0.05 eV. The oxide's band edges are its bulk's in the same functional, lined up by the potential at its inner atoms. A glass's lie in the tails of its bands. The cell is neutral, so any charge on the defect comes from the electrodes, whose Fermi level sets it. Every value is for this cell's 8.9 × 10¹³ defects per cm², with no correction to a lone defect. Inside the oxide that density favours smaller charges, lowers a positive defect's levels and raises a negative one's. No value has vibrations or temperature.", "known_errors": "Against 10 measured barriers for electrons, in stacks with stoichiometric interfaces, HSE06 was 1.34 eV off on average (42% of their size), mostly too low. That failed our check, as it did no better between like cases than predicting no change. Against 8 measured barriers for electrons, in stacks with oxidised interfaces, HSE06 was 0.80 eV off on average (25% of their size), mostly too low. That failed our check, as it did no better between like cases than predicting no change. A defect's shift of the barrier had the measured sign in 9 of 9 cases in HSE06, as a median over sites, though 7 of those medians were under 0.1 eV. No formation energy or size of a shift was checked. Where this model's barriers differ from a real gate's, a defect inside the oxide can take another charge there, and its energy differs by about its charge times that. In r²SCAN, doubling the cell's area (at one k-point) lowered the formation energies of charged defects inside the oxide by 0.07 to 0.21 eV in HfO₂ (four cases, averaging 3.5% of their mean size) and by 0.4 to 0.5 eV in SiO₂ (three, 23%). It moved two in amorphous Al₂O₃ by −0.1 and +0.7 eV, the second of which had rebuilt the small cell's glass, and two at an interface by up to 0.06 eV. A harder search, from other random starts, agreed within 0.02 eV in 22 of 23 sampled cases, and lowered one O vacancy in a glass by 1.4 eV (23%). Both used only PET-MAD. Further starts from another learned potential lowered 5 of 50 cases by over 0.1 eV, by a median of 0.4 eV (19%) and up to 4.8, and the method says whether this case had those. No search annealed, so a lower form can still be missed, above all in a glass.", "notes": ["In r²SCAN O117 has left its site, 1.2 Å from the electrode's outer plane at interface 1, for a place 4.8 Å away and 1.2 Å from the electrode's outer plane at interface 1. So the values are of the defect together with that rearrangement.", "In r²SCAN the bonding also changed over 5 Å from the defect (Mo7–O154, Mo11–O122 and Mo76–O193), which is particular to this model, and the bands' shifts include that dipole. Atoms there moved by up to 1.1 Å, so in another cell the energy could differ by half an eV or more."], "conventions": "A formation energy exchanges atoms with Si and bcc Mo. A solid element has its r²SCAN structure and no spin, and a hybrid's energy for a metal is a doubtful zero. Edges and peaks count from the Fermi level, and the near atoms' places from the defect, with z rising through the oxide from interface 1 to 2. The barrier runs from the Fermi level to the oxide's conduction edge. The bands' shift fades towards a far electrode because the two are shorted. The barrier's shift follows that of the bands back to the nearer interface, and a positive one raises the electrode's effective work function.", "the_site_in_the_clean_stack_in_r²SCAN": [{"atom": "Mo78", "bonds_angstrom": ["O 2.02", "O 2.44", "Mo 2.56", "Mo 2.72", "Mo 2.73", "Mo 2.74", "Mo 3.06", "Mo 3.25"], "bader_charge": 0.5}], "formation_energy_eV": {"HSE06": -1.66, "LAK": -1.46, "r²SCAN": -1.38, "PBEsol": -1.36}, "electron_barrier_of_the_clean_interface_eV": {"HSE06": 3.04, "LAK": 2.46, "r²SCAN": 2.7, "PBEsol": 2.35}, "shift_of_that_barrier_eV": {"HSE06": 0.0, "LAK": 0.0, "r²SCAN": -0.02, "PBEsol": -0.03}, "agreement_of_the_functionals": {"formation_energy": "the same sign in all, with a spread of 0.30 eV, or 20% of its mean size", "shift_of_the_barrier": "within 0.02 eV of zero in some, with a spread of 0.03 eV"}, "relaxed_structure": {"r²SCAN": {"bonds_angstrom": {"Si211": {"Mo61": 2.59, "Mo74": 2.6, "Mo64": 2.65, "Mo77": 2.68, "Mo79": 2.74, "Mo73": 2.85, "Mo67": 2.96, "Mo62": 2.97, "Mo63": 3.02}}, "new_bonds_between_host_atoms_angstrom": {"Mo7–O154": 2.26, "Mo11–O122": 2.47, "Mo76–O117": 2.02, "Mo76–O193": 2.28, "Mo79–O117": 2.05, "Mo80–O117": 1.96}, "broken_bonds_angstrom": {"Mo73–O117": 5.74, "Mo77–O117": 4.67, "Mo79–O193": 3.29}, "largest_move_of_a_host_atom_angstrom": {"within 5 Å": 4.82, "beyond": 1.12}, "near_atoms_angstrom": {"Si211": [0.0, 0.0, 0.0], "Mo61": [1.14, 0.91, -2.14], "Mo74": [-0.31, 2.58, 0.04], "Mo64": [-1.28, -1.16, -2.01], "Mo77": [2.55, -0.81, 0.04], "Mo79": [-2.66, 0.61, 0.14], "Mo73": [2.18, 1.84, 0.13], "Mo67": [0.22, -2.94, 0.18], "Mo62": [-1.5, 1.57, -2.03], "Mo63": [1.35, -1.8, -2.02], "O165": [-1.04, -2.37, 1.8], "Mo80": [-2.35, -2.29, 0.15], "O117": [-3.28, -0.98, 1.28], "O110": [2.22, 2.23, 2.5], "O207": [-1.36, 3.69, 1.55], "Mo57": [0.86, 3.62, -2.02], "Si114": [-1.06, -2.34, 3.41]}}}, "other_minima_without_the_electronic_search": {"r²SCAN": [{"eV_higher": 0.24, "bonded_to": "six Mo and one O"}, {"eV_higher": 0.53, "bonded_to": "five Mo and one O"}, {"eV_higher": 0.66, "bonded_to": "seven Mo and one O"}, {"eV_higher": 1.32, "bonded_to": "seven Mo"}]}, "electrons": {"HSE06": {"oxide_edges_nearest_the_defect_in_the_clean_stack_eV": {"valence": -4.43, "conduction": 3.04}, "bader_charges": {"Si211": -0.47, "Mo61": 0.04, "Mo74": 0.26, "Mo64": 0.05, "Mo77": 0.01, "Mo79": 0.45, "Mo73": 0.2}, "their_changes_from_the_clean_stack": {"Mo61": -0.02, "Mo74": 0.04, "Mo64": 0.02, "Mo77": -0.29, "Mo79": 0.23, "Mo73": -0.26}, "spin_on_the_near_atoms_muB": 0.0, "shift_of_the_oxide's_bands_eV_by_distance_from_that_interface": {"4 Å": 0.03, "7 Å": 0.0, "10 Å": -0.02, "13 Å": -0.04, "16 Å": -0.03}}, "LAK": {"oxide_edges_nearest_the_defect_in_the_clean_stack_eV": {"valence": -3.76, "conduction": 2.46}, "bader_charges": {"Si211": -0.69, "Mo61": 0.07, "Mo74": 0.28, "Mo64": 0.09, "Mo77": 0.02, "Mo79": 0.48, "Mo73": 0.23}, "their_changes_from_the_clean_stack": {"Mo61": -0.01, "Mo74": 0.07, "Mo64": 0.06, "Mo77": -0.27, "Mo79": 0.27, "Mo73": -0.23}, "spin_on_the_near_atoms_muB": 0.0, "shift_of_the_oxide's_bands_eV_by_distance_from_that_interface": {"4 Å": 0.04, "7 Å": 0.0, "10 Å": -0.02, "13 Å": -0.03, "16 Å": -0.02}}, "r²SCAN": {"oxide_edges_nearest_the_defect_in_the_clean_stack_eV": {"valence": -3.66, "conduction": 2.7}, "bader_charges": {"Si211": -0.53, "Mo61": 0.04, "Mo74": 0.27, "Mo64": 0.06, "Mo77": 0.02, "Mo79": 0.45, "Mo73": 0.21}, "their_changes_from_the_clean_stack": {"Mo61": -0.01, "Mo74": 0.05, "Mo64": 0.04, "Mo77": -0.29, "Mo79": 0.23, "Mo73": -0.24}, "spin_on_the_near_atoms_muB": 0.0, "shift_of_the_oxide's_bands_eV_by_distance_from_that_interface": {"4 Å": 0.02, "7 Å": -0.01, "10 Å": -0.03, "13 Å": -0.04, "16 Å": -0.02}}, "PBEsol": {"oxide_edges_nearest_the_defect_in_the_clean_stack_eV": {"valence": -3.28, "conduction": 2.35}, "bader_charges": {"Si211": -0.38, "Mo61": 0.03, "Mo74": 0.25, "Mo64": 0.04, "Mo77": 0.01, "Mo79": 0.42, "Mo73": 0.19}, "their_changes_from_the_clean_stack": {"Mo61": -0.02, "Mo74": 0.03, "Mo64": 0.02, "Mo77": -0.29, "Mo79": 0.2, "Mo73": -0.25}, "spin_on_the_near_atoms_muB": 0.0, "shift_of_the_oxide's_bands_eV_by_distance_from_that_interface": {"4 Å": 0.01, "7 Å": -0.02, "10 Å": -0.03, "13 Å": -0.04, "16 Å": -0.03}}}, "run_times": ["search of the defect's forms with the learned potential PET-MAD (210 atoms): 223 s on 16 vCPUs (AMD EPYC).", "relaxation with r²SCAN, 8 runs (210 atoms): 91 to 459 s each on 16 vCPUs (AMD EPYC).", "single point with r²SCAN, 4 runs (210 atoms): 262 to 985 s each on 16 vCPUs (AMD EPYC).", "relaxations with a learned potential, and not DFT (210 atoms): 10 s on one shared H100.", "single point with HSE06 (210 atoms): 191 s on one H200.", "single point with HSE06 (210 atoms): 198 s on one H100.", "single point with LAK, 2 runs (210 atoms): 1,260 to 1,750 s each on 16 vCPUs (AMD EPYC).", "single point with PBEsol, 2 runs (210 atoms): 340 to 591 s each on 16 vCPUs (AMD EPYC)."]}